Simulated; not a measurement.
{"fragment": "BH", "formula": "BH", "covered_by": "F*, 12 in the cell, or 10.7 a nm²", "face": "Mo(110)", "about": "Part of a network of reactions for the thermal atomic layer deposition of Mo on itself. The slab was cut from the crystal at rev-vdW-DF2's lattice (a = 3.149 Å), and is 6.7 Å thick, with its lowest 50% of atoms held. In rev-vdW-DF2's tests of this slab with Cl, CO and an adatom, a finer k-mesh than the energies' moved an energy of adsorption by up to 0.03 eV (1.5%), a wider cell (where the site was the same) by 0.02 eV (0.8%), and more held layers by 0.02 eV (0.9%), where the percentages are of those energies' mean size. ", "method": "Plane-wave PAW DFT in our DFT code. rev-vdW-DF2 made the structures and vibrations, from starts that learned potentials proposed, and r²SCAN+rVV10, optB88-vdW and RPBE are single points on those structures. optB88-vdW is close kin to rev-vdW-DF2, so their agreement shows little. RPBE has no dispersion, so it binds large fragments too weakly, to the slab and to each other. A star marks what is adsorbed. Energies are electronic, with no zero-point energy unless they say so. PET-MAD ran with D3 dispersion. The slab is Mo64, with its lowest 32 atoms held, in a cell of 1.12 nm² by 22.5 Å, with a dipole correction. Its k-mesh is 2×2 shifted for structures and 3×3 for energies, which are extrapolated from a Gaussian smearing of 0.2 eV. Each energy had a search for lower electronic states. rev-vdW-DF2's also tested for a magnet, and the other methods have spin only where it found one. In a bond or a structure the slab's atoms are marked (s) and the layer's (l), and z is from the slab's highest atom under the layer alone. Atoms count as bonded within 1.22 times the sum of their covalent radii plus 0.1 Å, and hollows of different stacking aren't told apart. Wavenumbers are with the slab held still, so by the reduced mass the stretch of a bond to one of its atoms is too low, by up to about half where that atom is much the lighter. The layer is held still too, so the stretch of a heavy atom's bond to one of its light atoms can be several times too low. The layer's copies are spectators, and whatever the equation names is added to them. Every structure has that same count, which stay whole on the slab but are arranged anew, and its energy is taken against the layer alone, as its own search arranged it, which needn't be the lowest way. What is added can squeeze the spectators into the rest of a small cell, which can cost more than on a wide face at this coverage. Only a metal atom that is added, bare or in a complex, may bond to spectators, and not if one of its ligands is their like. Any other bond to one counts as another species, and so as another step. Whether such a layer would form, or last at a process's temperature, isn't tested here.", "the_layer_alone_in_rev-vdW-DF2": {"copies_by_their_bonds": {"F to 3 Mo": 8, "F to 2 Mo": 4}}, "known_errors": ["Against 9 binding energies of H, O and small molecules on Ru, Rh and Ir, derived from measurements, the mean absolute error was 0.33 eV (29% of the mean size) in rev-vdW-DF2, 0.49 (43%) in r²SCAN+rVV10, 0.33 (29%) in optB88-vdW and 0.29 (25%) in RPBE. In rev-vdW-DF2, all of them were too strong. RPBE's error is mostly that of NH₃ and two alkanes, which it binds too weakly or not at all. In rev-vdW-DF2, 7 differences between them of over 0.2 eV (0.61 on average) were 25% off, and 100% had the right sign. So rev-vdW-DF2 missed our pass mark (0.2 eV and 25%, with differences under 50% off and 85% right in sign). Trends between faces are barely tested. No measured case had a halogen, a precursor or a large ligand, or was on Mo or a compound.", "That check is of clean faces. Among spectators only two values were checked, water's binding among O on Ru and CO's barrier to burning among O on Rh (with 0.44 of a layer, against the measured 0.5), and the mean absolute error was 0.18 eV (20% of the mean size) in rev-vdW-DF2, 0.33 (37%) in r²SCAN+rVV10, 0.18 (21%) in optB88-vdW and 0.27 (30%) in RPBE. These are too few for a pass.", "A lower arrangement may exist. A fragment that is no step's reactant has seldom had such a start.", "Of 161 random states and tops on covered faces, a search twice as long from another seed found one lower by over 0.1 eV for 29 (18%), by 1.12 eV at most, and only a higher one for 25. It found one for 1 of the 2 that had none.", "In 14 random cases with no spin in the narrower cells, VASP's r²SCAN+rVV10 gave the saddles' heights over their two ends within 0.008 eV of this program's on average (1.0% of their mean size), and 0.04 eV at worst."], "search": "The learned potential PET-MAD relaxed 56 starts, and then 32 changes to the lowest. Some were set aside, as a spectator rose out of contact with the slab (1 start). Another learned potential relaxed the lowest again. DFT relaxed 5 of the proposed structures.", "reaction": "BH3(g) → BH* + H2(g)", "its_energy_eV": {"covered": {"rev-vdW-DF2": -1.44, "r²SCAN+rVV10": -1.61, "optB88-vdW": -1.25, "RPBE": -1.08, "range": "0.53 eV, 39% of their mean size (0.36 eV without RPBE)", "signs": "agree"}, "clean": {"rev-vdW-DF2": -1.66, "r²SCAN+rVV10": -1.8, "optB88-vdW": -1.51, "RPBE": -1.36}}, "rise_from_the_clean_face_eV": {"rev-vdW-DF2": 0.21, "r²SCAN+rVV10": 0.19, "optB88-vdW": 0.26, "RPBE": 0.27, "range": "0.08 eV, 34% of their mean size (0.07 eV without RPBE)", "signs": "agree"}, "in_rev-vdW-DF2": {"bonded": "B to 4 Mo", "bonded_on_the_clean_face": "B to 4 Mo; H to 1 Mo", "bonds_to_the_slab_Å": {"B1–Mo(s)": [2.17, 2.18, 2.47, 2.51]}, "own_bonds_Å": {"B1–H2": 1.21}, "bader_charge_e": -0.47, "bader_charges_e": {"B1": 0.05, "H2": -0.53}, "work_function_eV": {"the_layer_alone": 5.59, "with_it": 5.75}, "wavenumbers_cm-1": "250 416 469 516 543 2519", "to_the_nearest_spectators_Å": ["B1–F(l) 3.14", "B1–F(l) 3.15", "B1–F(l) 3.40"], "structure_Å": "B1 0.00 0.00 1.37; H2 -0.03 0.09 2.57; Mo(s) -0.92 -1.34 -0.06; Mo(s) -1.77 1.17 0.03; Mo(s) 1.65 -1.14 -0.07; Mo(s) 0.95 1.32 -0.08; F(l) -2.39 -2.03 1.50; F(l) 1.08 2.96 1.47; F(l) -1.62 2.99 1.35"}, "run_times": ["a search for a fragment's layers with the learned potential PET-MAD (90 atoms): 5,253 s on 16 vCPUs (AMD EPYC).", "anneals by molecular dynamics, and relaxations with a learned potential, and not DFT (76 atoms): 202 s on one shared H100.", "relaxations with a learned potential, and not DFT, 2 runs (76 to 78 atoms): 2 s each on one shared H100.", "rev-vdW-DF2 relaxation of a slab in our DFT code, 10 runs (76 to 78 atoms): 44 to 296 s each on 16 vCPUs (AMD EPYC, Intel Xeon).", "rev-vdW-DF2 single point on a slab in our DFT code, with a search for lower electronic states, 3 runs (76 to 78 atoms): 23 to 1,054 s each on 16 vCPUs (AMD EPYC, Intel Xeon).", "a search for a fragment's poses with the learned potential PET-MAD (66 atoms): 68 s on 16 vCPUs (AMD EPYC).", "a search for a fragment's poses among spectators with the learned potential PET-MAD (78 atoms): 251 s on 16 vCPUs (AMD EPYC).", "r²SCAN+rVV10 single point on a slab in our DFT code, with a search for lower electronic states, 2 runs (76 to 78 atoms): 141 to 183 s each on 16 vCPUs (AMD EPYC, Intel Xeon).", "optB88-vdW single point on a slab in our DFT code, with a search for lower electronic states, 2 runs (76 to 78 atoms): 45 to 101 s each on 16 vCPUs (AMD EPYC).", "RPBE single point on a slab in our DFT code, with a search for lower electronic states, 2 runs (76 to 78 atoms): 31 to 51 s each on 16 vCPUs (AMD EPYC).", "rev-vdW-DF2 force constants of an adsorbate by finite differences in our DFT code (78 atoms): 149 s on 16 vCPUs (AMD EPYC)."]}